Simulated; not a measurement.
{"formula": "WSi2", "space_group": "I4/mmm", "property": "the elastic constants, and the bulk, shear and Young's moduli", "method": {"name": "small strains, starting from the crystal as relaxed in vdW-DF3-opt2", "program": "VASP 6.6.1", "run_in": "vdW-DF3-opt2", "as_run": ["VASP strained the relaxed crystal, in vdW-DF3-opt2."], "in_general": "The cell is strained slightly along each independent direction, its atoms are relaxed, and the elastic constants are read from the stresses, in the ground state's own method and magnetic order. The moduli are Hill's means for a dense polycrystal at 0 K. They say how a perfect crystal gives at first, and nothing of when it yields or breaks. Our DFT code, VASP or ABINIT gives the forces and stresses, and our own scripts fit the constants to them. Outside our DFT code they also relax the atoms, and they correct VASP's stress for its cutoff."}, "notes": ["VASP strained the relaxed crystal, in vdW-DF3-opt2."], "structure": {"cell": {"a": 3.221, "c": 7.85}, "sites": [["W", "2a", 0, 0, 0], ["Si", "4e", 0, 0, 0.3349]], "relaxed_in": "vdW-DF3-opt2", "starting_structure": "a measured one from the Crystallography Open Database"}, "values": {"bulk_modulus_in_GPa": 221, "shear_modulus_in_GPa": 191, "Young's_modulus_in_GPa": 446}, "notes_on_the_results": {"notes": ["Elastic constants in GPa (atoms relaxed under strains of about 2%, x along a and y in the plane of a and b): C₁₁ = 425, C₁₂ = 118, C₁₃ = 93.6, C₃₃ = 534, C₄₄ = 200, C₆₆ = 204.", "A polycrystal, by Hill's mean: bulk modulus 221 GPa, shear modulus 191 GPa, Young's modulus 446 GPa, Poisson's ratio 0.16."]}, "run_times": {"this_calculation": ["The learned potential PET-OMat, finite-difference Hessian to precondition DFT's relaxation, 4 runs (3 atoms): 12 s each on 4 vCPUs (AMD EPYC), summing to 48 s.", "VASP, vdW-DF3-opt2 relaxation in a fixed cell for the elastic constants, 4 runs (3 atoms, 23×23×23 k-mesh, 2 steps): 2.9 to 10 min each on 16 vCPUs, summing to 23 min.", "Together these used 6.1 vCPU-hours."]}}